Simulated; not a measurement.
{"formula": "HfO2", "space_group": "P2_1/c", "property": "a dopant's or impurity's charge states, levels and formation energy", "of": {"defect": "Ta on Hf's site"}, "series": ["Guests on Hf's site in HfO2 (P2_1/c)", "Ta on Hf's site in different crystals"], "results": {"r²SCAN": {"method": {"name": "r²SCAN supercell at one k-point, searched from several starting structures in PBEsol, corrected for its size, and set against HSE06's band edges, with the energies of the states that are stable or nearly so from a larger supercell of 144 atoms", "program": "VASP 6.6.1 for the supercells and the alignment of the band edges, and our DFT code for the host's permittivities, gap in HSE06 and competing phases, with our own scripts for the search, the relaxations and the size correction", "known_error": "As it's run here, against 33 measured levels of 4d and 5d metals on a site (21 in Si or Ge), this method was 0.18 eV off on average, or 14% of the gap (35% at worst), and mostly too high, where guessing mid-gap is 26% off. Any that it didn't find in the gap (5) count as at its edge. That passed our mark. As it's run here, 16 levels of single donors were 0.12 eV from measured ones on average, or 39% of their mean depth. It gave no value for 4 more, which may be the harder ones. The tests of the method as it's run here weren't blind: the calculation, and our rules for which values count, were refined after results on those cases had been seen, though nothing was fitted to them. With earlier builds and no larger supercell, a blind test missed our pass mark on 20 donors, whose depths were 0.15 eV from measured ones on average (75% of the mean depth). Formation energies were checked only for 8 interstitial 3d metals in Si, and were 0.43 eV (16%) from measured ones on average, and mostly too low.", "formation_energies": "They are VASP's, all lowered by 0.39 eV, which is our DFT code's difference from it on single points at a charge of +1, each with its own elements. That is because VASP's PAW files here are lighter. At a charge of −1 the shifted energy still lies about 0.16 eV below our DFT code's. The codes' difference can change with the guest's valence and bonds, so at another charge most of that shift may not apply."}, "values": {"host_band_gap_in_HSE06_eV": 5.68, "stable_charges": [1, 0, -1], "transition_levels": [{"charges": "+1/0", "above_valence_band_eV": 4.48, "below_conduction_band_eV": 1.21}, {"charges": "0/-1", "above_valence_band_eV": 4.96, "below_conduction_band_eV": 0.72}], "formation_energy_with_fermi_level_at_valence_band_top_eV": {"+1": -3.83, "0": 0.64, "-1": 5.61, "-2": 11.32, "-3": 17.12}, "formation_energy_with_fermi_level_in_mid_gap_eV": -0.99, "growth_for_these_energies": {"favours_the_defect": "most", "chemical_potentials_from_elements_at_0_K_eV": {"Ta": -0.09, "Hf": -2.83}, "in_equilibrium_with": ["solid Ta₄O₅ (structure by analogy)", "solid Ta₂O₅ (structure by analogy)"]}, "unpaired_electrons": {"+1": 0, "0": 1, "-1": 2}, "capture_of_a_carrier": {"charge_before": 0, "captures": "hole", "zero_phonon_line_eV": 4.48, "relaxation_energy_eV": 0.84, "mean_phonon_energy_meV": 79, "huang_rhys_factor": 10.7, "classical_barrier_to_nonradiative_capture_eV": 3.95, "emission_peak_if_radiative_eV": 3.64, "emission_width_at_300_K_eV": 0.63}}, "bader_charges": {"method": "Bader's partition of r²SCAN's density in our DFT code, on VASP's structures and spins, in units of e. They are usually much smaller than formal charges.", "by_the_cell's_charge": {"+1": {"guest": 3.04, "atom_that_it_replaces": 2.73, "nearest_neighbours": [{"element": "O", "count": 7, "mean_charge": -1.33, "in_the_perfect_crystal": -1.37}]}, "0": {"guest": 2.65, "atom_that_it_replaces": 2.73, "nearest_neighbours": [{"element": "O", "count": 7, "mean_charge": -1.35, "in_the_perfect_crystal": -1.37}]}, "−1": {"guest": 2.26, "atom_that_it_replaces": 2.73, "nearest_neighbours": [{"element": "O", "count": 7, "mean_charge": -1.37, "in_the_perfect_crystal": -1.37}]}}}, "second_code": {"method": "Our DFT code repeated the stable states in r²SCAN as single points on VASP's structures and spins, with its own PAW files and its own energies of the elements. It then searched each for a lower electronic state, with the spin free and the atoms held. The structures, the band edges, any change in a larger supercell and any hydrogen-like estimate are taken from the first calculation, so those aren't checked.", "levels_above_valence_band": {"(+1/0)": {"VASP_eV": 4.48, "dft_eV": 4.56, "difference_as_percent_of_the_gap": 1.5}, "(0/−1)": {"VASP_eV": 4.96, "dft_eV": 5.04, "difference_as_percent_of_the_gap": 1.3}}, "formation_energy_from_the_elements_in_mid_gap": {"dft_eV": 1.75, "difference_as_percent": -18.4}, "search_by_charge": {"+1": "It found no state more than 0.05 eV lower.", "0": "It found no state more than 0.05 eV lower.", "−1": "It found no state more than 0.05 eV lower."}}, "g0w0": {"method": "Our DFT code ran G₀W₀ from r²SCAN, without spin–orbit coupling, on the host's own cell, with a k-mesh of 3×3×3, and on the defect's closed shells, with the supercell's 72 sites and one k-point. A closed shell's quasiparticle gives the level with the atoms held, and our own code corrects that for the cell's size, taking its charge as a point. VASP's energy of the relaxation that follows is added where an electron leaves, and subtracted where one arrives. A level that takes several electrons at once is the mean of its steps. These levels weren't converged in the cell's size or checked against measurements, and a d or f level can depend strongly on the functional from which G₀W₀ starts.", "host's_gap_eV": 6.11, "levels": {"(+1/0)": {"r²SCAN's_level_as_percent_of_HSE06's_gap": 79, "G₀W₀'s_level_above_its_valence_band_eV": 4.66, "as_percent_of_its_gap": 76, "steps": [{"from_charge": 1, "to_charge": 0, "G₀W₀'s_level_with_the_atoms_held_eV": 5.39, "r²SCAN's_relaxation_energy_eV": 0.73}]}}}}, "HSE06": {"method": {"name": "HSE06 supercell at one k-point, with the atoms relaxed from where r²SCAN left them after a search in PBEsol, and corrected for its size, with r²SCAN's changes of energy in a larger supercell of 144 atoms", "program": "Our DFT code, after the semilocal runs in VASP 6.6.1, with our own scripts for the search, the relaxations and the size correction", "known_error": "As it's run here, against 33 measured levels of 4d and 5d metals on a site (21 in Si or Ge), this method was 0.12 eV off on average, or 10% of the gap (32% at worst), and mostly too high, where guessing mid-gap is 26% off. Any that it didn't find in the gap (6) count as at its edge. That passed our mark. As it's run here, 19 levels of single donors were 0.10 eV from measured ones on average, or 32% of their mean depth. It gave no value for 1 more, which may be the harder ones. The tests of the method as it's run here weren't blind: the calculation, and our rules for which values count, were refined after results on those cases had been seen, though nothing was fitted to them. With an earlier build of VASP, no larger supercell and the atoms held, a blind test missed our pass mark on 20 donors, whose depths were 0.13 eV from measured ones on average (59% of the mean depth)."}, "values": {"host_band_gap_eV": 5.72, "stable_charges": [1, 0, -1], "transition_levels": [{"charges": "+1/0", "above_valence_band_eV": 4.58, "below_conduction_band_eV": 1.14}, {"charges": "0/-1", "above_valence_band_eV": 5.2, "below_conduction_band_eV": 0.53}], "capture_of_a_carrier": {"charge_before": 0, "captures": "hole", "zero_phonon_line_eV": 4.58, "relaxation_energy_eV": 0.87, "mean_phonon_energy_meV": 80, "huang_rhys_factor": 10.9, "classical_barrier_to_nonradiative_capture_eV": 3.93, "emission_peak_if_radiative_eV": 3.71, "emission_width_at_300_K_eV": 0.65}}}, "DD-RSH-CAM": {"method": {"name": "DD-RSH-CAM supercell at one k-point, with the atoms relaxed from where r²SCAN left them after a search in PBEsol, and corrected for its size, with r²SCAN's changes of energy in a larger supercell of 144 atoms", "program": "Our DFT code, after the semilocal runs in VASP 6.6.1, with our own scripts for the search, the relaxations and the size correction", "known_error": "As it's run here, against 31 measured levels of 4d and 5d metals on a site (21 in Si or Ge), this method was 0.17 eV off on average, or 13% of the gap (32% at worst), and mostly too high, where guessing mid-gap is 25% off. Any that it didn't find in the gap (6) count as at its edge. That passed our mark. It gave no value for 2 more. As it's run here, 20 levels of single donors were 0.15 eV from measured ones on average, or 50% of their mean depth, and mostly too deep. The tests of the method as it's run here weren't blind: the calculation, and our rules for which values count, were refined after results on those cases had been seen, though nothing was fitted to them. With an earlier build of VASP, no larger supercell and the atoms held, a blind test missed our pass mark on 17 donors, whose depths were 0.19 eV from measured ones on average (79% of the mean depth)."}, "values": {"host_band_gap_eV": 6.84, "stable_charges": [1, 0, -1, -3], "further_charges_may_be_stable": true, "transition_levels": [{"charges": "+1/0", "above_valence_band_eV": 5.23, "below_conduction_band_eV": 1.61}, {"charges": "0/-1", "above_valence_band_eV": 5.87, "below_conduction_band_eV": 0.97}, {"charges": "-1/-3", "above_valence_band_eV": 6.78, "below_conduction_band_eV": 0.06}], "capture_of_a_carrier": {"charge_before": 0, "captures": "hole", "zero_phonon_line_eV": 5.23, "relaxation_energy_eV": 0.95, "mean_phonon_energy_meV": 82, "huang_rhys_factor": 11.6, "classical_barrier_to_nonradiative_capture_eV": 4.84, "emission_peak_if_radiative_eV": 4.28, "emission_width_at_300_K_eV": 0.68}}}}, "formation_energy_from_the_elements_in_mid_gap": {"about": "The guest comes from its element at 0 K, and any atom that it replaces returns to its own, so no compound limits their chemical potentials. The Fermi level is in the middle of HSE06's gap, and each method has its own lowest charge there. The elements have r²SCAN's structures and magnetic orders in each method, but for weak moments and moves worth under 0.05 eV, and any change that r²SCAN found in a larger supercell is added in each. Unless it's noted otherwise, the r²SCAN and rev-vdW-DF2 values are VASP's, shifted by our DFT code's difference from it on single points in r²SCAN. The HSE06 value comes from the same code and supercells as its levels, with no dispersion forces. The rev-vdW-DF2 value comes from single points in VASP on r²SCAN's structures and spins, at each charge within 0.5 eV of the lowest in r²SCAN. HSE06's and rev-vdW-DF2's formation energies haven't been checked against measurements. HSE06's value rests on elemental Hf and Ta, and a hybrid is poorly suited to a metal with partly filled d bands. The shift of VASP's values is 0.39 eV downwards.", "r²SCAN": {"program": "VASP, shifted towards our DFT code", "charge": 1, "energy_eV": 1.75}, "HSE06": {"program": "our DFT code", "charge": 1, "energy_eV": 1.65, "by_charge_with_fermi_level_at_valence_band_top_eV": {"+1": -1.21, "0": 3.37, "−1": 8.56}}, "rev-vdW-DF2": {"program": "VASP, shifted towards our DFT code", "charge": 1, "energy_eV": 1.64}, "agreement": {"on_the_sign": "they agree", "spread_eV": 0.11, "spread_as_percent_of_the_mean_size": 7}}, "explaining_quantities": {"about": "These are for the first supercell, and the charges that came out stable, except those whose energy is only an estimate. Each functional relaxes from the last one's structure, and stops once it's predicted to gain under 8 meV more (16 in r²SCAN, after its first step), so distances may be a few hundredths of an Å off its own minimum, or still the last one's. One k-point can split bonds that should be equal, by as much as 6% for a soft centre in a narrow gap, and so a splitting of that size doesn't show a real distortion. A guest's move off its site may be false too. Orbitals are Kohn–Sham ones at the supercell's one k-point, which misses the band edges, and count from that functional's own valence-band top with no correction for the cell's charge, so they aren't transition levels. The nearest atoms needn't all be bonded.", "host_band_edges_on_r²SCAN's_structure_with_the_mean_potentials_aligned": {"r²SCAN": {"valence_band_top_eV": 0.0, "conduction_band_bottom_eV": 4.55}, "HSE06": {"valence_band_top_eV": -0.7, "conduction_band_bottom_eV": 4.98}}, "host_static_permittivity_in_r²SCAN_principal_values": [14.6, 18.2, 20.1], "r²SCAN": {"moments_and_shares": "within VASP's atomic spheres", "nearest_atoms_of_the_replaced_atom_Å": {"O": [2.04, 2.05, 2.13, 2.14, 2.16, 2.24, 2.25]}, "by_charge": {"+1": {"no_atom_moved_in_this_functional": true, "nearest_atoms_Å": {"O": [1.95, 1.98, 2.06, 2.07, 2.08, 2.2, 2.22]}, "guest_off_its_site_Å": 0.02, "largest_move_of_a_host_atom_Å": 0.09, "the_cell's_moment_μB": 0, "highest_filled_orbital": {"eV": -0.1, "percent_on_the_guest": 0}, "lowest_empty_orbital": {"eV": 4.06, "percent_on_the_guest": 70}}, "0": {"nearest_atoms_Å": {"O": [2.02, 2.05, 2.08, 2.14, 2.16, 2.23, 2.23]}, "guest_off_its_site_Å": 0.03, "largest_move_of_a_host_atom_Å": 0.06, "the_cell's_moment_μB": 1, "moment_on_the_guest_μB": 0.66, "highest_filled_orbital": {"eV": 3.71, "percent_on_the_guest": 71}, "lowest_empty_orbital": {"eV": 4.37, "percent_on_the_guest": 65}}, "-1": {"nearest_atoms_Å": {"O": [2.1, 2.1, 2.12, 2.2, 2.21, 2.23, 2.27]}, "guest_off_its_site_Å": 0.06, "largest_move_of_a_host_atom_Å": 0.11, "the_cell's_moment_μB": 2, "moment_on_the_guest_μB": 1.18, "highest_filled_orbital": {"eV": 3.98, "percent_on_the_guest": 68}, "lowest_empty_orbital": {"eV": 4.85, "percent_on_the_guest": 0}}}}, "HSE06": {"moments_and_shares": "Hirshfeld's and Voronoi's, in our DFT code", "nearest_atoms_of_the_replaced_atom_Å": {"O": [2.04, 2.05, 2.13, 2.14, 2.16, 2.24, 2.25]}, "by_charge": {"+1": {"nearest_atoms_Å": {"O": [1.94, 1.96, 2.05, 2.05, 2.07, 2.18, 2.21]}, "guest_off_its_site_Å": 0.02, "largest_move_of_a_host_atom_Å": 0.11, "the_cell's_moment_μB": 0, "highest_filled_orbital": {"eV": -0.09, "percent_on_the_guest": 0}, "lowest_empty_orbital": {"eV": 5.38, "percent_on_the_guest": 49}}, "0": {"nearest_atoms_Å": {"O": [2.01, 2.04, 2.06, 2.13, 2.14, 2.22, 2.22]}, "guest_off_its_site_Å": 0.03, "largest_move_of_a_host_atom_Å": 0.06, "the_cell's_moment_μB": 1, "moment_on_the_guest_μB": 0.7, "highest_filled_orbital": {"eV": 4.06, "percent_on_the_guest": 58}, "lowest_empty_orbital": {"eV": 5.73, "percent_on_the_guest": 43}}, "-1": {"nearest_atoms_Å": {"O": [2.09, 2.11, 2.12, 2.2, 2.2, 2.23, 2.27]}, "guest_off_its_site_Å": 0.06, "largest_move_of_a_host_atom_Å": 0.12, "the_cell's_moment_μB": 2, "moment_on_the_guest_μB": 1.31, "highest_filled_orbital": {"eV": 4.49, "percent_on_the_guest": 55}, "lowest_empty_orbital": {"eV": 6.02, "percent_on_the_guest": 0}}}}, "DD-RSH-CAM": {"moments_and_shares": "Hirshfeld's and Voronoi's, in our DFT code", "nearest_atoms_of_the_replaced_atom_Å": {"O": [2.05, 2.05, 2.13, 2.14, 2.15, 2.24, 2.25]}, "by_charge": {"+1": {"nearest_atoms_Å": {"O": [1.93, 1.95, 2.04, 2.05, 2.05, 2.18, 2.21]}, "guest_off_its_site_Å": 0.03, "largest_move_of_a_host_atom_Å": 0.11, "the_cell's_moment_μB": 0, "highest_filled_orbital": {"eV": -0.1, "percent_on_the_guest": 0}, "lowest_empty_orbital": {"eV": 6.51, "percent_on_the_guest": 48}}, "0": {"nearest_atoms_Å": {"O": [2.01, 2.04, 2.05, 2.14, 2.14, 2.23, 2.23]}, "guest_off_its_site_Å": 0.03, "largest_move_of_a_host_atom_Å": 0.06, "the_cell's_moment_μB": 1, "moment_on_the_guest_μB": 0.72, "highest_filled_orbital": {"eV": 4.21, "percent_on_the_guest": 60}, "lowest_empty_orbital": {"eV": 6.83, "percent_on_the_guest": 42}}, "-1": {"nearest_atoms_Å": {"O": [2.09, 2.12, 2.12, 2.21, 2.21, 2.24, 2.28]}, "guest_off_its_site_Å": 0.06, "largest_move_of_a_host_atom_Å": 0.12, "the_cell's_moment_μB": 2, "moment_on_the_guest_μB": 1.38, "highest_filled_orbital": {"eV": 4.68, "percent_on_the_guest": 58}, "lowest_empty_orbital": {"eV": 7.14, "percent_on_the_guest": 0}}, "-3": {"nearest_atoms_Å": {"O": [2.01, 2.15, 2.16, 2.25, 2.34, 2.4, 2.65]}, "guest_off_its_site_Å": 0.48, "largest_move_of_a_host_atom_Å": 0.57, "the_cell's_moment_μB": 0, "highest_filled_orbital": {"eV": 4.55, "percent_on_the_guest": 42}, "lowest_empty_orbital": {"eV": 7.17, "percent_on_the_guest": 1}}}}}, "structure": {"host": {"relaxed_in": "r²SCAN", "relaxed_by": "our DFT code", "cell": {"a": 5.113, "b": 5.182, "c": 5.295, "beta": 99.47}, "sites": [["Hf", "4e", 0.2237, 0.0419, 0.2917], ["O", "4e", 0.052, 0.7423, 0.5215], ["O", "4e", 0.4299, 0.1661, 0.6561]], "starting_structure": "a measured one from the Crystallography Open Database"}, "defect_in_r²SCAN": {"supercell_vectors_Å": [[5.978, -5.182, -5.23], [5.978, 5.182, -5.23], [3.385, 0.0, 10.441]], "the_16_nearest_atoms_from_the_guest_by_charge_Å": {"+1": [["O", 1.14, 1.43, -0.68], ["O", 1.64, -1.08, 0.26], ["O", -0.62, -1.43, -1.34], ["O", 0.7, 0.61, 1.85], ["O", -1.53, 1.07, 0.93], ["O", -1.12, 1.0, -1.6], ["O", -1.06, -1.54, 1.2], ["Hf", 2.46, -0.45, 2.19], ["Hf", 0.41, 2.15, -2.62], ["Hf", -0.44, 2.16, 2.62], ["Hf", -2.24, 2.59, -0.44], ["Hf", -2.23, -2.61, -0.42], ["Hf", -2.67, -0.47, 2.19], ["Hf", -1.8, -0.45, -3.05], ["O", -3.4, -1.12, 0.31], ["O", 1.28, -1.95, 2.89]], "0": [["O", 1.18, 1.47, -0.74], ["O", 1.7, -1.12, 0.26], ["O", 0.71, 0.61, 1.85], ["O", -0.58, -1.48, -1.43], ["O", -1.58, 1.1, 0.98], ["O", -1.05, -1.56, 1.2], ["O", -1.11, 1.02, -1.65], ["Hf", 2.47, -0.45, 2.14], ["Hf", -0.43, 2.15, 2.6], ["Hf", -2.18, -2.58, -0.45], ["Hf", -2.2, 2.57, -0.45], ["Hf", 0.45, 2.14, -2.64], ["Hf", -2.64, -0.45, 2.16], ["Hf", -1.76, -0.45, -3.07], ["O", -3.39, -1.11, 0.29], ["O", 1.3, -1.95, 2.88]], "-1": [["O", 1.77, -1.09, 0.25], ["O", 1.24, 1.53, -0.73], ["O", 0.78, 0.65, 1.87], ["O", -0.57, -1.53, -1.47], ["O", -1.61, 1.11, 1.02], ["O", -1.02, -1.59, 1.2], ["O", -1.13, 1.05, -1.66], ["Hf", 2.5, -0.44, 2.13], ["Hf", -2.13, 2.55, -0.44], ["Hf", -2.13, -2.56, -0.45], ["Hf", -0.38, 2.14, 2.6], ["Hf", 0.51, 2.12, -2.6], ["Hf", -2.58, -0.44, 2.17], ["Hf", -1.71, -0.44, -3.06], ["O", -3.36, -1.11, 0.29], ["O", 1.34, -1.94, 2.88]]}}}, "notes": {"on all the methods": ["Charges from +1 to −3 were calculated, in a supercell of 72 atoms whose images lie 9.5 Å apart. There, at one mean-value k-point, away from Γ, VASP relaxed 80 defect structures with PBEsol, and then, with r²SCAN, the best at each charge that the defect held. A relaxation stops, often at its first step in the second functional, once it is predicted to gain under 4 meV more in the first or 8 meV in the second (16 after its first step), and that gain is counted. One that runs out of steps may have up to 50 meV left. The size correction (after Kumagai and Oba) uses a static permittivity of 15 to 20 by axis. Of the structures in PBEsol, 36 began from random distortions, at charges of +1, 0, −1, −2 and −3. Where PBEsol left other forms near the best there, the lowest few were relaxed in r²SCAN too. Last, two in PBEsol began from the best structure of a nearby charge. That stage, with its finds carried to nearby charges, lowered the first supercell's own state by 0.08 eV at −3.", "Only the nearest neighbours are listed, so longer bonds may be left out.", "Every value leaves out spin–orbit coupling, which in r²SCAN hardly changes the host's gap. It is strong in the 5d shell of Ta, so any level or spin that involves that shell is less sure.", "The host was relaxed with its symmetry kept. On a coarser k-mesh that both codes took, VASP's gap with the supercell's PAW files differs from our DFT code's in HSE06 by −0.087 eV (−1.5%), and in DD-RSH-CAM by −0.165 eV (−2.4%). The conduction-band bottom is set by our DFT code's gap, so depths below it from VASP's cells would change by as much against VASP's own.", "DD-RSH-CAM's share of exact exchange comes from the electronic permittivity in r²SCAN, and wasn't made self-consistent. Fitted to the screening in the random-phase approximation on r²SCAN's bands, its inverse range is 1.51 Å⁻¹.", "The search can still miss a lower structure. In 91 settled defects of a random sample, twelve further random starting structures at each charge that they held lowered the least energy at some Fermi level by over 0.1 eV in 11, in r²SCAN's first supercell. The median of those falls was 0.4 eV (17% of the gap), and the largest 1.9 eV. Counting unstable charges too, 27 of 424 states fell by over 0.1 eV. This record's values include no such further random structures.", "At a charge of −3, the stage with random starts replaced the search's earlier state, for a gain of under 0.5 eV. That earlier state didn't go on to any larger supercell or hybrid, where it could be the lower. ", "To scale any error here, 0.1 eV is 1.8% of this crystal's gap in HSE06. The tests and other runs of ours that the methods' notes cite mostly used earlier builds of the programs."], "on r²SCAN": ["Aligned by the mean electrostatic potential, HSE06's valence-band top lies 0.70 eV below r²SCAN's, and its conduction-band bottom 0.43 eV above r²SCAN's, whose gap is 4.55 eV with the supercell's settings. Unless it is said below, a deep level stays put while those edges move, so its depth changes by that edge's shift.", "With r²SCAN, VASP also relaxed the states that are stable or nearly so in a larger supercell, of 144 atoms whose images lie 12.4 Å apart, and corrected them likewise. That changed their energies by 0.00 eV at +1, 0.00 eV at 0, 0.00 eV at −1 and 0.00 eV at −3. One more state was run in that cell, but at a charge of −2, a carrier that was held in the first cell didn't stay localised there by our test, which can be too strict, so its energy is less sure. The results include those changes, while the structures and the relaxation that follows a capture are the first cell's. Any other charge takes the change of the nearest one that was repeated. Counting from the valence-band top, the first cell alone gave (+1/0) at 4.48 eV; (0/−1) at 4.96 eV.", "At a charge of +1, it has 7 O at 1.95 to 2.22 Å, where Hf had 7 O at 2.04 to 2.25 Å. At a charge of 0, with one unpaired electron and 81% of the atoms' spin on one Ta, it has 7 O at 2.02 to 2.23 Å, where Hf had 7 O at 2.04 to 2.25 Å. At a charge of −1, with two unpaired electrons and 76% of the atoms' spin on one Ta, it has 7 O at 2.10 to 2.27 Å, where Hf had 7 O at 2.04 to 2.25 Å.", "At a charge of −3 it or the atoms near it can rearrange, but the best such structure that was found misses being stable by 0.14 eV where it comes nearest: it has 6 O at 2.02 to 2.38 Å, where Hf had 7 O at 2.04 to 2.25 Å (of which 1 O is now 2.59 Å away), and lies 0.5 Å off the site.", "At a charge of 0 the defect can capture a hole from the valence-band top, which frees 4.48 eV. The atoms then move, by 1.4 amu^½ Å in mass-weighted distance, and give 0.84 eV to phonons, so the emission peaks at 3.64 eV. Of that relaxation, 0.34 eV is the correction for the cell's size, mostly for the ions' polarisation beyond it. The motion and its forces are only those within the cell. By the forces that set off that motion, the phonons' mean energy is 79 meV, and so the Huang–Rhys factor is 11. That makes the band 0.60 eV wide at half its height in the cold, and 0.63 eV at 300 K. The two states' parabolas cross 3.9 eV up, which is the classical barrier to capture without light. Any error in HSE06's gap passes into these energies. Stiff modes rule the phonons' mean energy, so the Huang–Rhys factor is a lower bound. This isn't the light of a transition within Ta's own d or f shells, which wasn't calculated. The hole is taken from its band's edge, though by this method it first traps itself in this crystal, by 0.40 eV, which would lower the zero-phonon line by as much. In our tests of an earlier version of this method in GaN, emission peaks were 0.15 to 0.9 eV too low, or 4 to 26% of its gap.", "Where Ta has a partly filled d or f shell, its levels are less sure, since r²SCAN misplaces such a shell.", "O₂ is taken as no richer than at 1000 K and 1 bar, and all else is at 0 K. With the Fermi level less than 3.83 eV above the valence-band top, or less than 0.08 eV below the conduction-band bottom, its energy is below zero, so it would form until it had pushed the Fermi level back.", "HSE06 often makes so wide a gap too narrow, by a few tenths of an eV or, in the widest, by over 2 eV, so levels may lie further from one edge or both than is given, and one just inside the true gap may be missed. The edges' error also passes into the formation energies of charged states, and of those with a shallow or localised carrier.", "The chemical potentials rest on energies at 0 K in r²SCAN, by our DFT code, of the elements, the host and any competing phases, each relaxed within its symmetry and searched for lower magnetic states in small cells. Those phases were picked from lists of known and predicted crystals by earlier calculations and learned potentials' estimates, so one may have been missed. Unmeasured cells that seem to be only the host with a little of the guest weren't counted.", "The potentials depend on a compound of which our lists have no measured structure. If it isn't really so stable, the defect would usually cost less."], "on HSE06": ["Our DFT code then relaxed the perfect cell and five of the defect's structures in HSE06, on the same lattice. The perfect cell's atoms hardly moved. The valence-band top and the gap of 5.72 eV are HSE06's by our DFT code for the crystal's own cell, whose atoms were relaxed likewise, but on a k-mesh and with its symmetry kept. That widened the gap by 0.04 eV.", "At each structure's end our DFT code searched for a lower electronic state, with the net spin free. The atoms were held in that search, so it can miss a state that is lower only once they have moved. For the states that count it found none more than 0.03 eV lower.", "With r²SCAN, VASP also relaxed the states that are stable or nearly so in a larger supercell, of 144 atoms whose images lie 12.4 Å apart, and corrected them likewise. That changed their energies by 0.00 eV at +1, 0.00 eV at 0, 0.00 eV at −1 and 0.00 eV at −3. One more state was run in that cell, but at a charge of −2, a carrier that was held in the first cell didn't stay localised there by our test, which can be too strict, so its energy is less sure. HSE06 wasn't run in that cell, and its energies at those charges are given the same changes. Any other charge takes the change of the nearest one that was repeated.", "As the Fermi level rises through the gap, the defect's charge goes from +1 to 0, then −1. (+1/0) lies 4.58 eV above the valence-band top and 1.14 eV below the conduction-band bottom. (0/−1) lies 5.20 eV above the valence-band top and 0.53 eV below the conduction-band bottom.", "Counting from the valence-band top, the study from r²SCAN's energies, in HSE06's gap of 5.68 eV on r²SCAN's structure, has (+1/0) at 4.48 eV; (0/−1) at 4.97 eV.", "At a charge of +1, it has 7 O at 1.94 to 2.21 Å, where Hf had 7 O at 2.04 to 2.24 Å. At a charge of 0, with one unpaired electron and 70% of the atoms' spin on one Ta, it has 7 O at 2.01 to 2.22 Å, where Hf had 7 O at 2.04 to 2.24 Å. At a charge of −1, with two unpaired electrons and 66% of the atoms' spin on one Ta, it has 7 O at 2.09 to 2.27 Å, where Hf had 7 O at 2.04 to 2.24 Å.", "At a charge of −3 it can rearrange, but the best such structure that was found misses being stable by 0.44 eV where it comes nearest: it has 6 O at 2.01 to 2.38 Å, where Hf had 7 O at 2.04 to 2.24 Å (of which 1 O is now 2.60 Å away), and lies 0.5 Å off the site.", "The defect's own relaxation in HSE06 gained 0.01 eV at +1, 0.01 eV at 0, 0.01 eV at −1, 0.06 eV at −2 and 0.02 eV at −3.", "At a charge of 0 the defect can capture a hole from the valence-band top, which frees 4.58 eV. The atoms then move, by 1.4 amu^½ Å in mass-weighted distance, and give 0.87 eV to phonons, so the emission peaks at 3.71 eV. Of that relaxation, 0.36 eV is the correction for the cell's size, mostly for the ions' polarisation beyond it. The motion and its forces are only those within the cell. By the forces that set off that motion, the phonons' mean energy is 80 meV, and so the Huang–Rhys factor is 11. That makes the band 0.62 eV wide at half its height in the cold, and 0.65 eV at 300 K. The two states' parabolas cross 3.9 eV up, which is the classical barrier to capture without light. Any error in HSE06's gap passes into these energies. Stiff modes rule the phonons' mean energy, so the Huang–Rhys factor is a lower bound. This isn't the light of a transition within Ta's own d or f shells, which wasn't calculated. This hybrid's light, as it's calculated here, wasn't checked against measurement.", "Where Ta has a partly filled d or f shell, its levels are less sure, since its starting structures and spins come from semilocal functionals, and a hybrid too can misplace such a shell.", "HSE06 often makes so wide a gap too narrow, by a few tenths of an eV or, in the widest, by over 2 eV, so levels may lie further from one edge or both than is given, and one just inside the true gap may be missed."], "on DD-RSH-CAM": ["Our DFT code then relaxed the perfect cell and five of the defect's structures in DD-RSH-CAM, on the same lattice. The perfect cell's atoms moved by up to 0.02 Å, which gained 0.04 eV, and the defect's structures were given the same moves beforehand. The valence-band top and the gap of 6.84 eV are DD-RSH-CAM's by our DFT code for the crystal's own cell, whose atoms were relaxed likewise, but on a k-mesh and with its symmetry kept. That widened the gap by 0.09 eV. DD-RSH-CAM's share of exact exchange falls from 100% at short range to 22% at long range, which is the inverse of the crystal's electronic permittivity, and is half way between at 0.3 Å. Where a band edge is made of d levels whose shell isn't full, DD-RSH-CAM's gap can be far too wide: by 1 to 3 eV in the monoxides from MnO to NiO (Liu et al., 2020, J. Phys.: Condens. Matter 32, 015502). In our tests it is 0.7 eV too wide in TiO₂, whose shell is empty, and in LiCoO₂, whose cobalt has no moment, it is 6.5 eV where HSE06 gives 4.2.", "At each structure's end our DFT code searched for a lower electronic state, with the net spin free. The atoms were held in that search, so it can miss a state that is lower only once they have moved. For the states that count it found none more than 0.03 eV lower.", "With r²SCAN, VASP also relaxed the states that are stable or nearly so in a larger supercell, of 144 atoms whose images lie 12.4 Å apart, and corrected them likewise. That changed their energies by 0.00 eV at +1, 0.00 eV at 0, 0.00 eV at −1 and 0.00 eV at −3. One more state was run in that cell, but at a charge of −2, a carrier that was held in the first cell didn't stay localised there by our test, which can be too strict, so its energy is less sure. DD-RSH-CAM wasn't run in that cell, and its energies at those charges are given the same changes. Any other charge takes the change of the nearest one that was repeated.", "As the Fermi level rises through the gap, the defect's charge goes from +1 to 0, then −1, then −3. (+1/0) lies 5.23 eV above the valence-band top and 1.61 eV below the conduction-band bottom. (0/−1) lies 5.87 eV above the valence-band top and 0.97 eV below the conduction-band bottom. (−1/−3) lies 6.78 eV above the valence-band top and 0.06 eV below the conduction-band bottom. It takes more than one electron at once, but there the charge −2 lies 0.00 eV higher, so near that a negative U isn't shown.", "Counting from the valence-band top, the study from r²SCAN's energies, in HSE06's gap of 5.7 eV, has (+1/0) at 4.48 eV; (0/−1) at 4.97 eV. That puts (+1/0) 1.21 eV and (0/−1) 0.72 eV below HSE06's conduction-band bottom.", "At a charge of +1, it has 7 O at 1.93 to 2.21 Å, where Hf had 7 O at 2.04 to 2.25 Å. At a charge of 0, with one unpaired electron and 73% of the atoms' spin on one Ta, it has 7 O at 2.01 to 2.23 Å, where Hf had 7 O at 2.04 to 2.25 Å. At a charge of −1, with two unpaired electrons and 69% of the atoms' spin on one Ta, it has 7 O at 2.09 to 2.28 Å, where Hf had 7 O at 2.04 to 2.25 Å. At a charge of −3, it has 6 O at 2.01 to 2.40 Å, where Hf had 7 O at 2.04 to 2.25 Å (of which 1 O is now 2.65 Å away), and lies 0.5 Å off the site.", "The defect's own relaxation in DD-RSH-CAM gained 0.03 eV at +1, 0.01 eV at 0, 0.01 eV at −1, 0.08 eV at −2 and 0.03 eV at −3.", "At a charge of 0 the defect can capture a hole from the valence-band top, which frees 5.23 eV. The atoms then move, by 1.4 amu^½ Å in mass-weighted distance, and give 0.95 eV to phonons, so the emission peaks at 4.28 eV. Of that relaxation, 0.37 eV is the correction for the cell's size, mostly for the ions' polarisation beyond it. The motion and its forces are only those within the cell. By the forces that set off that motion, the phonons' mean energy is 82 meV, and so the Huang–Rhys factor is 12. That makes the band 0.66 eV wide at half its height in the cold, and 0.68 eV at 300 K. The two states' parabolas cross 4.8 eV up, which is the classical barrier to capture without light. Any error in DD-RSH-CAM's gap passes into these energies. Stiff modes rule the phonons' mean energy, so the Huang–Rhys factor is a lower bound. This isn't the light of a transition within Ta's own d or f shells, which wasn't calculated. This hybrid's light, as it's calculated here, wasn't checked against measurement.", "Where Ta has a partly filled d or f shell, its levels are less sure, since its starting structures and spins come from semilocal functionals, and a hybrid too can misplace such a shell. That near the conduction-band bottom, and at so high a charge, (−1/−3) may not lie in the gap at all, given the error of the correction for the cell's size."]}, "run_times": ["HSE06 single point, with a search for lower states, in our DFT code, 2 runs (72 atoms): 147 to 380 s each on 8 vCPUs (AMD EPYC).", "HSE06 relaxation, with a search for lower states, in our DFT code, 5 runs (72 atoms): 234 to 1,514 s each on 8 vCPUs (AMD EPYC).", "HSE06 band edges of the host in our DFT code (12 atoms): 18 s on 16 vCPUs (AMD EPYC).", "HSE06 relaxation of the host's own cell in our DFT code (12 atoms): 77 s on 8 vCPUs (AMD EPYC).", "HSE06 band edges of the host in our DFT code (12 atoms): 34 s on 8 vCPUs (AMD EPYC).", "HSE06 relaxation, with a search for lower states, in our DFT code (72 atoms): 26 s on one H200.", "DD-RSH-CAM single point, with a search for lower states, in our DFT code (72 atoms): 658 s on 8 vCPUs (AMD EPYC).", "DD-RSH-CAM relaxation, with a search for lower states, in our DFT code, 5 runs (72 atoms): 457 to 2,353 s each on 8 vCPUs (AMD EPYC).", "DD-RSH-CAM band edges of the host in our DFT code (12 atoms): 44 s on 16 vCPUs (AMD EPYC).", "DD-RSH-CAM relaxation of the host's own cell in our DFT code (12 atoms): 110 s on 8 vCPUs (AMD EPYC).", "DD-RSH-CAM band edges of the host in our DFT code (12 atoms): 155 s on 8 vCPUs (Intel Xeon).", "DD-RSH-CAM relaxation, with a search for lower states, in our DFT code (72 atoms): 39 s on one H100.", "DD-RSH-CAM single point, with a search for lower states, in our DFT code (72 atoms): 21 s on one H200.", "HSE06 single point of a reference in our DFT code, 2 runs (1 to 2 atoms): 27 to 61 s each on 8 vCPUs (AMD EPYC).", "r²SCAN single point, with a search for lower states, in our DFT code, 4 runs (72 atoms): 57 to 154 s each on 8 vCPUs (AMD EPYC).", "r²SCAN single point of a reference in our DFT code, 2 runs (1 to 2 atoms): 4 to 7 s each on 8 vCPUs (AMD EPYC).", "G₀W₀ of the host in our DFT code (12 atoms): 7 s on 32 vCPUs (AMD EPYC).", "G₀W₀ of a doped supercell in our DFT code (72 atoms): 53 s on 32 vCPUs (AMD EPYC)."]}